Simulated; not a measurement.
{"formula": "Sr2Cu2ZnO2Se2", "space_group": "I4/mmm", "property": "dielectric response", "method": {"name": "r²SCAN perturbation theory, at 0 K", "program": "dft", "known_error": "In our tests against measurements, in r²SCAN, electronic permittivities over 5, in transition metals' compounds, were typically 16% too high (12 crystals), and static ones under 20 in those compounds were 13% off (10, mostly measured at room temperature)."}, "notes": ["In our tests on crystals that have gaps under 1.5 eV and no Pb or Bi, the electronic permittivity was up to 40% off.", "Our six compounds of Cu had electronic permittivities 15 to 38% too high.", "The indices and the reflectance, at normal incidence, hold well below the gap and above the vibrations, and the polarisability is by Clausius and Mossotti's relation. A single permittivity is a mean over directions, and the single index and the reflectance follow from the mean electronic permittivity. The principal indices are listed lowest first, and the birefringence is their spread.", "Tensors have x along a and y in the plane of a and b, and a Born tensor is that of the atom at its site's listed position, with a row for each direction of the field.", "The listed frequencies are harmonic, at Γ and transverse, with each degenerate set given once. Stability away from Γ wasn't calculated.", "The remaining notes are on the crystal's structure and ground state.", "r²SCAN binds monovalent Cu in oxides too weakly against divalent Cu and the metal, by about 0.1 eV for each Cu atom in our test against measurement. So it makes Cu₂O unstable against CuO and Cu, though the real one is stable.", "r²SCAN puts Cu's and Ag's filled d levels too high, so such a compound's gap is typically 0.6 to 1.1 eV too narrow, and can close."], "caution": "Some of these results are doubtful; see the notes after them.", "values": {"static_permittivity": 17.2, "electronic_permittivity": 6.51, "ionic_permittivity": 10.7, "refractive_index": 2.55, "principal_refractive_indices": [2.512, 2.57, 2.57], "birefringence": 0.058, "reflectance_below_the_gap": 0.191, "electronic_polarisability_Å3_per_formula_unit": 23.4, "static_permittivity_tensor": [[14.6, 0, 0], [0, 14.6, 0], [0, 0, 22.4]], "electronic_permittivity_tensor": [[6.61, 0, 0], [0, 6.61, 0], [0, 0, 6.31]], "born_charges_e": [{"site": "Sr", "mean": 2.73, "tensor": [[2.54, 0, 0], [0, 2.54, 0], [0, 0, 3.11]]}, {"site": "Cu", "mean": 0.88, "tensor": [[1.07, 0, 0], [0, 1.07, 0], [0, 0, 0.51]]}, {"site": "Zn", "mean": 2.46, "tensor": [[2.45, 0, 0], [0, 2.45, 0], [0, 0, 2.49]]}, {"site": "O", "mean": -2.71, "tensor": [[-2.37, 0, 0], [0, -2.88, 0], [0, 0, -2.87]]}, {"site": "Se", "mean": -2.14, "tensor": [[-2.21, 0, 0], [0, -2.21, 0], [0, 0, -2.0]]}], "infrared_active_frequencies_cm-1": [70, 75, 125, 127, 136, 167, 285, 334, 502], "permittivity_that_each_adds": [0.01, 2.87, 0.12, 2.24, 1.35, 0.81, 2.05, 1.03, 0.2], "other_optical_frequencies_cm-1": [38, 99, 107, 165, 165, 183, 204], "highest_polar_longitudinal_frequency_cm-1": 517}, "structure": {"cell": {"a": 4.051, "c": 18.444}, "sites": [["Sr", "4e", 0, 0, 0.4121], ["Cu", "4d", 0, 0.5, 0.25], ["Zn", "2a", 0, 0, 0], ["O", "4c", 0, 0.5, 0], ["Se", "4e", 0, 0, 0.1699]], "relaxed_in": "r²SCAN", "starting_structure": "a calculated one from the Alexandria database"}, "ground_state": {"method": "r²SCAN", "program": "dft", "energy_above_hull_meV_per_atom": 20, "magnetic_order": "none"}, "notes_on_the_results": {"notes": ["The k-mesh may be coarse for the vibrations. It wasn't refined further, since a small error in their forces would change the static permittivity by under 4%.", "The least direct gap is only 1.15 eV in r²SCAN, whose gaps are usually too narrow, so the electronic permittivity and the figures that grow with it may be too large. In our tests r²SCAN's ε∞ was 7% above measurement in GaAs, but 29% in Cu₂O, whose band edge has d states.", "Of the 10.7 that the ions add to the mean permittivity, 2.87 comes from the vibration at 75 cm⁻¹ (kinetic energy 54% Zn, 25% Se and 12% Cu), 2.24 from that at 127 cm⁻¹ (68% Se and 20% Cu) and 2.05 from that at 285 cm⁻¹ (85% O and 14% Zn). The polar vibrations' mean frequency, weighted by what each adds and taken over inverse squares, is 116 cm⁻¹.", "The lowest optical vibration's kinetic energy is 66% Cu and 30% Se, and the highest one's 95% O.", "The structure's symmetry forbids piezoelectricity."]}, "run_times": {"this_property": ["r²SCAN DFPT Γ-point phonons, permittivity and Born charges with their ground state (9 atoms, 144 k-points, 576-point k-mesh for the density and further k-points of its own for the field's response): 51 s on 16 vCPUs (AMD EPYC)."]}}